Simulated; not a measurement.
{"formula": "Co2MnSn", "space_group": "Fm-3m", "property": "relaxed structure and ground state", "method": {"name": "LDA", "program": "dft", "in_general": "The crystal is relaxed with density functional theory in a plane-wave PAW code, using LDA, the local density approximation, with spin. DFT starts from a learned potential's guess (PET-MAD or PET-OMat) where that lies near the starting structure, and from the starting structure too where the guess goes far. A few collinear magnetic orders are tried wherever a moment survives, and the relaxation keeps the starting symmetry unless such an order lowers it. All this is at 0 K, for perfectly ordered crystals, without zero-point energy, spin–orbit coupling, a Hubbard U or long-range dispersion forces.", "caveats": ["Its PAW files were made for PBE, and in tests two programs' LDA formation energies typically differed by 0.01 eV per atom, and by 0.02 in oxides."]}, "structure": {"cell": {"a": 5.836}, "sites": [["Co", "8c", 0.25, 0.25, 0.25], ["Mn", "4a", 0, 0, 0], ["Sn", "4b", 0.5, 0.5, 0.5]], "relaxed_in": "LDA", "starting_structure": "a measured one from the Crystallography Open Database", "before_relaxation": {"space_group": "Fm-3m", "cell": {"a": 6.01}, "sites": [["Co", "8c", 0.25, 0.25, 0.25], ["Mn", "4a", 0, 0, 0], ["Sn", "4b", 0.5, 0.5, 0.5]]}}, "values": {"volume_Å3_per_atom": 12.42, "density_g_per_cm3": 9.74, "formation_energy_eV_per_atom": -0.03, "band_gap_eV": 0.0, "magnetic_order": "ferromagnetic", "net_spin_moment_μB_per_formula_unit": 5.01, "largest_atomic_spin_moment_μB": 2.98}, "measured": ["Measured at an unlisted temperature: a = 6.010 Å (Monatshefte für Chemie 107, 977, 1976; COD 1525316). The relaxed volume is 8.4% smaller."], "notes_on_the_results": {"notes": ["Relaxed Co₂MnSn: space group Fm-3m, 4 atoms in the primitive cell, 12.42 Å³ per atom, 9.74 g/cm³", "Neighbours: Co has 4 Mn at 2.53 Å, 4 Sn at 2.53 Å and 6 Co at 2.92 Å. Mn has 8 Co at 2.53 Å and 6 Sn at 2.92 Å. Sn has 8 Co at 2.53 Å and 6 Mn at 2.92 Å.", "Formation energy: −0.030 eV per atom, from ferromagnetic hcp Co (space group P6_3/mmc), α-Mn (space group I-43m) and white Sn (space group I4_1/amd; LDA puts this form 18 meV per atom lower than grey Sn).", "Magnetism: ferromagnetic, with a net moment of 5.01 μB per formula unit (μ₀M = 1.174 T). The moments within atomic spheres, whose radii are about 0.4 of each atom's shortest bond and so grow with it, are Co 1.00, Mn 2.98 μB.", "This is the lowest state found from nine collinear starts. On the structure relaxed from parallel spins, rougher runs with fewer k-points give the states these energies in meV per Co or Mn atom, by the share of Mn–Mn pairs that are opposed: parallel, 0; half at 4.13 Å and 2/3 at 5.84 Å, +91; half at 4.13 Å and all at 5.84 Å, +104; 2/3 at 4.13 Å and none at 5.84 Å, +108. With each relaxed and with the full k-points, the best other state of this shape lies 103 meV per Co or Mn atom higher. One opposed order ends in a cell of another shape, which differs from this one by a strain of up to 12%, and lies 65 meV per Co or Mn atom above this state. That isn't a coupling of the spins, and isn't counted as one. An order that turns over less often, as with two layers up and two down, or unevenly, as with one spin in four, lies closer to parallel spins, at +91 meV per Co or Mn atom in the rougher runs, but isn't counted as the best other state. The list leaves out the state without moments, which lies at +445.", "Band gap (LDA): none, so it is a metal. Its electrons could fill whole bands, but these overlap the next by at least 1.40 eV. The density of states at the Fermi level, averaged over about 0.1 eV, is 0.29 per eV per atom. Its spin polarisation is 93%, in favour of the majority spin. It isn't a half-metal: the minority spin has a gap of 0.17 eV, but the Fermi level lies 0.05 eV below it."]}, "run_times": {"this_calculation": ["LDA single point, 14 runs: from 1 s (4 atoms, 9×9×9 k-mesh, light settings) to 46 s (16 atoms, 216 k-points, spin-polarised, light settings) on 4 vCPUs, summing to 3.2 min.", "LDA relaxation, 6 runs (spin-polarised): from 9 s (4 atoms, 9×9×9 k-mesh, 4 steps) to 8.9 min (8 atoms, 392 k-points, 12 steps) on 4 vCPUs, summing to 11 min.", "LDA relaxation (8 atoms, 500 k-points, spin-polarised, 4 steps): 20 s on 16 vCPUs (AMD EPYC).", "LDA single point with band energies, 3 runs (4 atoms, 16×16×16 k-mesh, spin-polarised): from 8 s (bands at 5 k-points) to 19 s (bands at 145 k-points) on 4 vCPUs, summing to 43 s.", "Together these used 66 vCPU-minutes."]}}